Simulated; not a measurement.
{"material": "amorphous SiO₂/largely crystalline HfO₂ with an oxide layer of 50% Ga and 50% Gd", "family": "dipole layers between amorphous silica and largely crystalline hafnia", "design": {"dopant": "Ga", "codopant": "Gd", "share": 50}, "added_cations_1e14_per_cm2": {"Ga": 3.63, "Gd": 3.63}, "method": "Learned potentials made this structure. NEP89 quenched the two films, and PET-MAD relaxed them, and then, with every mass set to 25 u, melted the middle of the stack at 5000 K, held it at 3200 K for 4.5 ps, cooled it to 1400 K in 9 ps and then to 100 K, and relaxed it. r²SCAN in VASP at 420 eV (PAW, Γ point, dipole correction) then relaxed it for up to 12 steps, towards 0.12 eV/Å. Atoms tagged 0 stayed where the potentials put them, and those tagged 2 moved as one body. A threshold shift is the vacuum step of a blank, which is the same stack with a layer of HfO₂, less this stack's. The learned potential is poor for open 4f shells, so it melted Y in place of Gd, and only the DFT relaxation tells the two apart. There Gd is trivalent, with its 4f electrons held in the core, so their levels are left out of the gap. Our DFT code has no PAW file of Eu, Gd or Yb with 4f in the core, so VASP calculated these cells. The undoped ones are our DFT code's.", "check_against_measurements": "This method missed its check: for six elements, differences between mean shifts were 0.32 V off, where 0.25 was allowed and predicting no change gives 0.44. That supports a large change's direction, and not its size. The other quantities are unchecked. No measured shift was compared for Ga. Measured with Gd alone, in other stacks: about −0.35 V from a cap of unknown dose, though +0.11 V without the gate's silicon overlayer (Caraveo-Frescas et al., Applied Physics Letters, 2012).", "limits": "There is no silicon channel, gate metal or fixed charge, and the layer was put at the interface by hand. The potentials have no explicit long-range electrostatics. PET-MAD's energies favour large dipoles more than r²SCAN's do, so it probably exaggerates differences between layers. The slab's free faces can set its gap. The melt's height is fixed by an assumed volume for each oxide, which the added thickness mostly repeats.", "note": "This is one small glass. Its step scatters from glass to glass by 0.6 to 1.2 V, depending on the layer, so only the mean of many is a prediction. A state's shares are of its weight inside VASP's PAW spheres, and another division would give other shares.", "zero_of_the_shifts": "The blank only adds HfO₂ to HfO₂, which should shift nothing, yet its vacuum step lies 0.26 ± 0.05 V from that of the stack with no layer, for an unknown cause. So the zero of these shifts is unsure by about that much, and those from the blank were mostly more negative than the measured ones. This layer's mean shift is negative from the blank and positive from the stack with no layer, so the calculation doesn't show which way it moves a threshold.", "threshold_shift_of_all_cells_V": {"mean": -0.247, "standard_error": 0.072, "cells": 127, "mean_from_the_stack_with_no_layer": 0.017}, "r2SCAN": {"vacuum_step_hafnia_less_silica_eV": -2.004, "slab_gap_eV": 3.917, "highest_filled_state_shares": {"O": 0.94, "Si": 0.0, "Hf": 0.0, "Ga": 0.02, "Gd": 0.04}, "lowest_empty_state_shares": {"O": 0.34, "Si": 0.01, "Hf": 0.28, "Ga": 0.31, "Gd": 0.06}, "threshold_shift_V": 0.175, "largest_force_left_eV_per_angstrom": 0.117, "dopants": {"Ga": {"effective_coordination_number": 3.96, "oxygen_bond_angstrom": 1.878, "share_of_its_oxygens_on_Si": 0.43, "share_of_its_oxygens_on_Hf": 0.5}, "Gd": {"effective_coordination_number": 5.13, "oxygen_bond_angstrom": 2.284, "share_of_its_oxygens_on_Si": 0.48, "share_of_its_oxygens_on_Hf": 0.67}}, "Si_O_Si_bridges": 41, "oxygens_on_one_Si": 14, "O_O_bonds": 0}, "structure_from_the_learned_potentials": {"cell_angstrom": [10.5, 10.5, 29.0], "elements": "O O Si O O Si O O O O Si Si O Si O O Si Si Si O Si O O O Si Si O O O O Si Si O O O O Si O O O O O Si O Si Si O Si O O O O Si O O O O O O O O Si O Si Si Si O O Si O O O O O Hf O O O O O O Hf Hf Hf Hf O Hf Hf O O O O O O O Hf O Hf O O O O O O Hf O Hf Hf O O Hf O Hf O O O O O Hf Hf Hf O O Hf O O O Hf O O O Hf Hf O O Hf O O O O Hf Hf O O Ga O O Gd Gd O Ga O O Gd O Gd O O O O Ga Ga O O", "tags": "10011100110111100111001010010100011010000001010000110001011001111111010121122121211112211111222221211221122211222122111111112222111221221211222211111111111111111111", "positions_angstrom": [[8.482, 3.102, 12.238], [4.109, 6.675, 7.46], [1.584, 4.051, 7.983], [9.406, 8.845, 12.001], [4.239, 5.855, 10.929], [1.906, 3.227, 10.701], [2.352, 7.379, 5.706], [8.678, 5.124, 7.6], [2.855, 2.12, 10.045], [8.817, 3.241, 9.674], [1.629, 8.667, 6.427], [6.807, 3.168, 12.342], [9.384, 6.142, 12.726], [1.503, 8.899, 9.613], [6.116, 1.726, 12.453], [1.655, 8.47, 8.053], [7.398, 9.168, 8.516], [1.902, 4.022, 13.614], [9.262, 9.818, 10.722], [8.817, 4.286, 18.299], [3.836, 0.393, 6.285], [2.869, 3.189, 7.515], [0.606, 3.1, 13.965], [0.127, 3.354, 7.819], [3.652, 4.64, 15.906], [7.943, 5.652, 6.236], [7.91, 9.407, 5.416], [0.015, 9.561, 9.761], [6.96, 10.434, 7.596], [1.786, 7.794, 10.735], [5.672, 6.67, 7.879], [6.789, 10.482, 5.975], [5.194, 10.15, 5.735], [2.558, 10.094, 9.832], [3.155, 3.807, 14.612], [5.534, 3.272, 6.641], [9.154, 7.682, 13.073], [0.074, 8.82, 5.939], [6.182, 8.06, 8.575], [6.534, 6.389, 6.548], [7.602, 4.289, 5.364], [2.514, 9.981, 6.033], [3.943, 3.288, 6.285], [4.877, 0.609, 10.447], [9.007, 8.393, 6.142], [5.155, 0.423, 12.06], [3.984, 0.674, 7.89], [2.973, 6.073, 6.454], [8.116, 2.613, 7.266], [3.692, 1.853, 5.531], [2.468, 3.893, 12.093], [1.726, 4.371, 9.58], [9.042, 3.619, 8.114], [3.614, 4.779, 5.631], [7.008, 1.477, 5.331], [1.406, 5.586, 13.762], [8.846, 6.849, 5.589], [3.617, 3.644, 17.159], [9.147, 0.883, 11.104], [8.65, 8.45, 7.74], [5.913, 5.393, 8.848], [3.586, 0.762, 9.491], [0.443, 2.693, 11.145], [9.361, 2.467, 10.988], [6.575, 4.364, 15.341], [5.755, 5.517, 10.527], [6.697, 6.674, 11.18], [6.211, 4.049, 11.144], [7.038, 2.917, 6.1], [7.854, 9.527, 9.99], [1.665, 5.462, 7.205], [3.793, 0.444, 12.955], [0.486, 6.06, 23.663], [7.801, 5.384, 15.566], [3.025, 7.804, 19.481], [8.127, 7.801, 21.654], [5.406, 0.806, 21.849], [9.662, 2.662, 16.232], [8.171, 2.55, 23.609], [1.618, 9.369, 19.564], [0.481, 2.56, 23.668], [2.846, 0.657, 19.526], [0.128, 9.666, 18.3], [7.301, 4.404, 19.615], [4.452, 7.666, 15.471], [0.479, 9.563, 23.669], [6.879, 4.301, 23.236], [5.282, 9.599, 17.69], [8.871, 0.641, 14.849], [6.608, 3.005, 16.252], [9.435, 6.224, 20.038], [3.963, 8.061, 17.707], [8.127, 4.299, 21.651], [8.171, 9.546, 23.615], [5.406, 4.306, 21.846], [1.629, 7.811, 23.24], [0.156, 0.808, 21.852], [10.372, 5.778, 18.302], [2.877, 7.817, 21.653], [1.65, 6.491, 18.859], [9.311, 2.26, 19.993], [8.127, 0.798, 21.656], [5.406, 7.809, 21.848], [9.197, 7.844, 17.938], [1.184, 7.312, 15.429], [0.154, 7.811, 21.854], [4.291, 2.556, 22.135], [6.877, 7.801, 23.239], [6.786, 9.406, 19.166], [5.532, 4.288, 18.678], [1.627, 0.811, 23.244], [8.176, 6.045, 23.609], [9.542, 2.555, 22.138], [3.843, 2.448, 19.86], [5.73, 2.554, 23.663], [2.922, 9.562, 23.614], [2.61, 8.296, 14.344], [6.692, 2.293, 19.52], [5.32, 2.447, 17.969], [8.009, 7.791, 19.611], [10.198, 2.586, 18.232], [5.193, 5.185, 15.641], [10.354, 5.921, 16.223], [7.88, 0.673, 19.502], [2.878, 4.309, 21.65], [2.927, 6.061, 23.604], [2.924, 2.564, 23.612], [9.544, 6.055, 22.137], [2.954, 6.129, 16.001], [6.813, 6.306, 19.518], [4.161, 9.595, 19.932], [9.54, 9.558, 22.141], [6.876, 0.801, 23.241], [0.974, 8.634, 16.838], [5.734, 6.054, 23.66], [4.294, 6.058, 22.132], [4.065, 6.21, 20.083], [0.156, 4.306, 21.852], [10.047, 7.979, 14.442], [9.324, 9.586, 19.994], [1.632, 4.308, 23.238], [4.29, 9.558, 22.139], [5.729, 9.554, 23.667], [2.877, 0.815, 21.657], [6.227, 7.814, 12.505], [4.391, 9.682, 15.642], [9.136, 0.643, 17.861], [8.238, 7.526, 15.902], [2.878, 6.766, 12.194], [6.637, 0.788, 17.364], [8.027, 1.439, 16.239], [6.731, 3.938, 13.789], [0.983, 4.047, 18.53], [9.537, 4.69, 14.239], [1.56, 0.568, 15.091], [3.108, 4.493, 19.276], [4.822, 7.193, 13.569], [6.252, 8.14, 16.441], [5.959, 9.566, 12.263], [7.655, 7.84, 13.729], [0.04, 1.457, 14.917], [3.029, 10.249, 14.455], [4.081, 0.758, 17.913], [1.133, 1.091, 18.457]]}, "structure_after_r2SCAN": {"cell_angstrom": [10.5, 10.5, 29.0], "elements": "O O Si O O Si O O O O Si Si O Si O O Si Si Si O Si O O O Si Si O O O O Si Si O O O O Si O O O O O Si O Si Si O Si O O O O Si O O O O O O O O Si O Si Si Si O O Si O O O O O Hf O O O O O O Hf Hf Hf Hf O Hf Hf O O O O O O O Hf O Hf O O O O O O Hf O Hf Hf O O Hf O Hf O O O O O Hf Hf Hf O O Hf O O O Hf O O O Hf Hf O O Hf O O O O Hf Hf O O Ga O O Gd Gd O Ga O O Gd O Gd O O O O Ga Ga O O", "tags": "10011100110111100111001010010100011010000001010000110001011001111111010121122121211112211111222221211221122211222122111111112222111221221211222211111111111111111111", "positions_angstrom": [[8.558, 3.145, 12.223], [4.109, 6.675, 7.46], [1.584, 4.051, 7.983], [9.548, 8.899, 11.89], [4.29, 5.876, 10.895], [1.946, 3.195, 10.657], [2.352, 7.379, 5.706], [8.678, 5.124, 7.6], [2.831, 2.043, 10.009], [8.818, 3.279, 9.676], [1.629, 8.667, 6.427], [6.876, 3.196, 12.307], [9.508, 6.158, 12.485], [1.536, 8.928, 9.597], [6.215, 1.75, 12.448], [1.655, 8.47, 8.053], [7.398, 9.168, 8.516], [1.984, 4.013, 13.525], [9.329, 9.886, 10.644], [8.909, 4.318, 18.134], [3.836, 0.393, 6.285], [2.869, 3.189, 7.515], [0.687, 3.095, 13.87], [0.127, 3.354, 7.819], [3.755, 4.661, 15.774], [7.943, 5.652, 6.236], [7.91, 9.407, 5.416], [0.114, 9.743, 9.696], [6.96, 10.434, 7.596], [1.686, 7.788, 10.711], [5.672, 6.67, 7.879], [6.789, 10.482, 5.975], [5.194, 10.15, 5.735], [2.734, 9.977, 9.866], [3.264, 3.829, 14.484], [5.534, 3.272, 6.641], [9.289, 7.686, 12.889], [0.074, 8.82, 5.939], [6.182, 8.06, 8.575], [6.534, 6.389, 6.548], [7.602, 4.289, 5.364], [2.514, 9.981, 6.033], [3.943, 3.288, 6.285], [4.98, 0.686, 10.404], [9.007, 8.393, 6.142], [5.253, 0.466, 12.011], [3.984, 0.674, 7.89], [2.973, 6.073, 6.454], [8.116, 2.613, 7.266], [3.692, 1.853, 5.531], [2.548, 3.86, 12.019], [1.762, 4.365, 9.572], [9.042, 3.619, 8.114], [3.614, 4.779, 5.631], [7.008, 1.477, 5.331], [1.455, 5.565, 13.681], [8.846, 6.849, 5.589], [3.724, 3.624, 16.995], [9.134, 0.927, 11.068], [8.65, 8.45, 7.74], [5.913, 5.393, 8.848], [3.651, 0.731, 9.489], [0.476, 2.696, 11.115], [9.4, 2.494, 10.956], [6.678, 4.425, 15.276], [5.802, 5.523, 10.502], [6.774, 6.672, 11.11], [6.249, 4.058, 11.12], [7.038, 2.917, 6.1], [7.909, 9.529, 9.97], [1.665, 5.462, 7.205], [3.875, 0.502, 12.873], [0.564, 6.108, 23.447], [7.897, 5.447, 15.484], [3.098, 7.845, 19.281], [8.204, 7.849, 21.438], [5.484, 0.854, 21.634], [9.706, 2.678, 16.059], [8.249, 2.598, 23.393], [1.719, 9.421, 19.356], [0.559, 2.608, 23.452], [2.925, 0.697, 19.322], [0.218, 9.718, 18.124], [7.38, 4.459, 19.407], [4.543, 7.692, 15.372], [0.557, 9.611, 23.454], [6.957, 4.349, 23.02], [5.371, 9.636, 17.531], [8.95, 0.604, 14.705], [6.707, 3.046, 16.153], [9.512, 6.273, 19.859], [4.053, 8.088, 17.536], [8.204, 4.347, 21.435], [8.249, 9.594, 23.399], [5.484, 4.354, 21.63], [1.706, 7.859, 23.025], [0.234, 0.856, 21.636], [10.452, 5.809, 18.142], [2.954, 7.865, 21.438], [1.728, 6.541, 18.67], [9.421, 2.29, 19.802], [8.204, 0.846, 21.44], [5.484, 7.857, 21.632], [9.32, 7.916, 17.805], [1.28, 7.315, 15.311], [0.232, 7.859, 21.638], [4.368, 2.604, 21.919], [6.955, 7.849, 23.023], [6.889, 9.461, 19.009], [5.616, 4.318, 18.498], [1.704, 0.859, 23.028], [8.254, 6.093, 23.393], [9.62, 2.603, 21.922], [3.956, 2.465, 19.684], [5.808, 2.602, 23.447], [3.0, 9.61, 23.398], [2.71, 8.306, 14.253], [6.81, 2.342, 19.319], [5.401, 2.466, 17.816], [8.096, 7.85, 19.418], [10.277, 2.631, 18.038], [5.287, 5.231, 15.544], [10.428, 5.985, 16.109], [7.976, 0.716, 19.327], [2.955, 4.357, 21.434], [3.005, 6.109, 23.388], [3.002, 2.612, 23.396], [9.622, 6.103, 21.921], [3.03, 6.13, 15.885], [6.933, 6.356, 19.229], [4.239, 9.63, 19.74], [9.618, 9.606, 21.925], [6.953, 0.849, 23.025], [1.044, 8.682, 16.669], [5.811, 6.102, 23.444], [4.372, 6.106, 21.916], [4.159, 6.276, 19.886], [0.234, 4.354, 21.636], [10.2, 7.937, 14.249], [9.418, 9.644, 19.813], [1.709, 4.356, 23.023], [4.367, 9.606, 21.923], [5.807, 9.602, 23.451], [2.955, 0.863, 21.441], [6.314, 7.841, 12.414], [4.491, 9.711, 15.521], [9.214, 0.679, 17.686], [8.362, 7.6, 15.754], [2.899, 6.803, 12.128], [6.699, 0.804, 17.198], [8.093, 1.447, 16.075], [6.843, 4.004, 13.726], [1.053, 4.09, 18.318], [9.568, 4.699, 14.026], [1.638, 0.596, 14.97], [3.182, 4.532, 19.082], [4.939, 7.211, 13.498], [6.34, 8.197, 16.297], [6.044, 9.602, 12.21], [7.799, 7.839, 13.568], [0.102, 1.454, 14.761], [3.112, 10.266, 14.357], [4.166, 0.786, 17.742], [1.214, 1.149, 18.289]]}, "run_times": ["melt and quench of 2 cells with the learned potential PET-MAD, 64 runs (164 atoms): 2,057 to 6,006 s each on 4 vCPUs (AMD EPYC, Intel Xeon).", "r²SCAN relaxation in VASP, 128 runs (164 atoms): 803 to 10,857 s each on 16 vCPUs (AMD EPYC, Intel Xeon).", "HSE06 single point in VASP, 4 runs (164 atoms): 1,574 to 2,315 s each on 16 vCPUs (AMD EPYC, Intel Xeon)."]}